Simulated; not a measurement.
{"formula": "Ca3BiP", "space_group": "Pm-3m", "property": "relaxed structure and formation energy", "method": {"name": "r²SCAN+rVV10", "program": "our DFT code", "known_error": "On compounds with a large volume per atom in our tests, it missed measured formation enthalpies by 0.06 eV per atom and volumes by 1.7% on average. Its competing phases and elements may have used one too. Put on one zero, their energies agreed within 0.13 meV per atom in nine of ten, but about one magnetic run in fifty ended in another state."}, "notes": ["A learned potential took the relaxation's first steps, and DFT finished it. No distortion of lower symmetry was looked for, except any that an order of spins or orbitals brings, so the crystal may be unstable against one.", "The values with spin–orbit coupling rest on a further run, with no atom moved. All the others leave it out. In our tests on six compounds, our DFT code and VASP differed by 0.01 eV per atom on average in the coupling's effect on the formation energy.", "The hull is built from a list of measured and predicted phases of these elements, in the same method. Most of those were relaxed by a learned potential and then loosely by DFT, which in a few left the potential's cell as it was.", "Without spin–orbit coupling, which lowers free atoms of Tl, Pb, Bi and Po, the cohesive energy is too high.", "The formation energy is relative to fcc Ca, rhombohedral Bi and black P (measured enthalpies usually start from red P or else from white P, which lies higher).", "The relaxed crystal is itself among the listed phases, one from the Materials Project.", "Its two gaps alone don't show whether spin–orbit coupling has inverted the bands.", "Without spin–orbit coupling, the gap in r²SCAN+rVV10 of a compound of Pb, Bi or Po can be far wider than the real one, as it is in PbTe and Bi₂Te₃.", "With spin–orbit coupling a gap in r²SCAN+rVV10 is usually too narrow, unless the bands are inverted, so it needn't be nearer the real one than the gap without."], "caution": "Some of these results are doubtful; see the notes after them.", "structure": {"cell": {"a": 5.386}, "sites": [["Ca", "3c", 0, 0.5, 0.5], ["Bi", "1a", 0, 0, 0], ["P", "1b", 0.5, 0.5, 0.5]], "relaxed_in": "r²SCAN+rVV10", "before_relaxation": {"source": "a calculated one from the Materials Project", "space_group": "Pm-3m", "cell": {"a": 5.417}, "sites": [["Ca", "3c", 0, 0.5, 0.5], ["Bi", "1a", 0, 0, 0], ["P", "1b", 0.5, 0.5, 0.5]]}}, "values": {"formation_energy_eV_per_atom": -1.142, "energy_above_hull_meV_per_atom": 81, "cohesive_energy_eV_per_atom": 3.69, "band_gap_eV": 0.64, "gap_is_direct": true, "least_direct_gap_eV": 0.64, "density_g_per_cm3": 3.83, "volume_Å3_per_atom": 31.24, "magnetic_order": "none", "formation_energy_with_spin_orbit_eV_per_atom": -1.126, "band_gap_with_spin_orbit_eV": 0.25, "least_direct_gap_with_spin_orbit_eV": 0.25, "dimensions_of_bonding": 3, "is_polar": false, "nearest_neighbours_Å": {"Ca–P": 2.69, "Ca–Bi": 3.81}, "neighbours": {"Ca": "2 P at 2.69 Å (180° apart), 8 Ca at 3.81 Å and 4 Bi at 3.81 Å", "Bi": "12 Ca at 3.81 Å [cuboctahedron]", "P": "6 Ca at 2.69 Å [PCa₆ octahedron]"}, "lowest_mixture_of_other_formulas": [{"formula": "Ca3Bi2", "space_group": "Pnma", "share_of_atoms": 0.5, "formation_energy_eV_per_atom": -1.056, "structure_is_from": "our own calculations"}, {"formula": "Ca3P2", "space_group": "C2/m", "share_of_atoms": 0.5, "formation_energy_eV_per_atom": -1.333, "structure_is_from": "OQMD"}], "energy_above_that_mixture_meV_per_atom": 52}, "notes_on_the_results": {"notes": ["With a gap as narrow as this crystal's, r²SCAN+rVV10 can put the wrong valley lowest, as it does in Ge.", "The crystal lies 81 meV per atom above another structure of this formula, one from OQMD in space group Pnma. That structure has a formation energy of −1.223 eV per atom and 30.9 Å³ per atom, and is listed with 20 atoms in its primitive cell. On its own mesh of k-points, that structure's gap is 1.4 eV in r²SCAN+rVV10.", "No moments survive from a start with parallel spins.", "The band gap is direct, at Γ."]}, "run_times": {"relaxation_and_ground_state": ["The learned potential PET-MAD, first guess at the structure, which DFT may not use (5 atoms): 17 s on 4 vCPUs (AMD EPYC).", "Our DFT code, r²SCAN+rVV10 single point, 2 runs (5 atoms): 7 s (5×5×5 k-mesh) and 8 s (54 k-points, spin-polarised) on 4 vCPUs (AMD EPYC).", "Our DFT code, r²SCAN+rVV10 relaxation, 2 runs (5 atoms): 6 s (256 k-points, 2 steps) and 9 s (108 k-points, 4 steps) on 4 vCPUs (AMD EPYC).", "Our DFT code, r²SCAN+rVV10 single point with band energies, 2 runs (5 atoms, 128 k-points): 7 s (bands at 2 k-points) and 10 s (bands at 48 k-points) on 4 vCPUs.", "Our DFT code, r²SCAN+rVV10+SOC single point with band energies (5 atoms, 5×5×5 k-mesh, bands at 7 k-points): 10 s on 4 vCPUs (AMD EPYC).", "Our DFT code, r²SCAN+rVV10+SOC single point with band energies (5 atoms, 5×5×5 k-mesh, with a search for the band edges over many further k-points): 6 s on 16 vCPUs (AMD EPYC).", "Together these used 6.5 vCPU-minutes."]}}